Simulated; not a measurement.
{"formula": "RhAl", "space_group": "Pm-3m", "property": "surface energy and work function", "of": {"face": "(1 0 0)", "termination": "half a plane of Al, with Rh at 1.49 Å beneath it as cut"}, "method": {"name": "r²SCAN on a slab", "program": "dft", "known_error": "In our r²SCAN tests, work functions were 0.2 eV too low on average and up to 0.7 (37 faces of 16 crystals), and five elements' mean surface energies within 21% of measurement; compounds' are untested."}, "notes": ["The surface stress is rough: in our test on one face of a metal, it went from 0.8 to 1.9 N/m with the mesh and the thickness.", "The cut leaves half of one plane on each side, and a face that ends in a whole plane can have very different values.", "The cut breaks 45.1 Rh–Al (2.58 Å), 22.6 Al–Al (2.98 Å) and 11.3 Rh–Rh (2.98 Å) bonds per nm², for the two new faces together.", "The slab is bare and stoichiometric. A learned potential (PET-OMat) chose its cut and starting positions, from which r²SCAN relaxed it. A reconstruction may have been missed, and no other thickness was tried."], "structure": {"cell": {"a": 2.978}, "sites": [["Rh", "1a", 0, 0, 0], ["Al", "1b", 0.5, 0.5, 0.5]], "relaxed_in": "r²SCAN", "starting_structure": "a calculated one from the Materials Project", "slab": {"atoms": 20, "thickness_A": 14.9, "surface_cell": {"a": 2.98, "b": 5.96, "gamma": 90.0}}}, "values": {"surface_energy_J_per_m2": 2.48, "work_function_eV": 4.22, "tensile_surface_stress_averaged_over_directions_N_per_m": 2.9, "outer_atoms_move_out_from_slab_middle_A": {"Al": -0.2}}, "ground_state": {"method": "r²SCAN", "program": "dft", "energy_above_hull_meV_per_atom": 0, "magnetic_order": "none"}, "notes_on_the_results": {"notes": ["Another cut of this face gives 2.71 J/m²."]}, "run_times": {"this_property": ["The learned potential PET-OMat, screening and relaxations of candidate slabs, 3 runs (at most 112 atoms): from 20 s (1 face) to 48 s (7 faces) on 16 vCPUs, summing to 88 s.", "r²SCAN relaxation in a fixed cell, 5 runs (cell with vacuum): from 17 s (14 atoms, 117 k-points, 3 steps) to 73 s (36 atoms, 45 k-points, 3 steps) on 16 vCPUs, summing to 3.5 min.", "r²SCAN single point, 5 runs (cell with vacuum): from 14 s (18 atoms, 169 k-points) to 33 s (36 atoms, 104 k-points) on 16 vCPUs, summing to 96 s.", "r²SCAN single point, 4 runs: from 8 s (2 atoms, 6,422 k-points) to 24 s (4 atoms, 3,952 k-points) on 4 vCPUs (AMD EPYC), summing to 53 s.", "Together these used 1.8 vCPU-hours.", "These runs were for 5 cuts of its faces together."]}}